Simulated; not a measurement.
{"formula": "Mg3PdCu2", "space_group": "P-3m1", "property": "orbital make-up of the electronic states", "method": {"name": "r²SCAN, with Löwdin's projections of the states", "program": "our DFT code", "known_error": "In our tests on 61 crystals, our DFT code and VASP agreed within 0.05 eV on a centre and 1 point on a share nine times in ten, but another choice of orbitals often changes a share by 10 to 60% of itself, and typically moves a centre by 0.1 eV, or by 0.3 for an early metal's d and 0.7 for a metal's p."}, "notes": ["Our DFT code projects the states on free atoms' orbitals, made orthogonal by Löwdin's method, and our own script averages over energy, so counts and shares are approximate.", "A shell's centre is the mean energy of the middle 80% of its filled states, over all its element's atoms, and its marks are the means around their 10% and 90% points. Its count includes its share of the bonds, so a formally empty shell has one too.", "Energies are from the Fermi level, and states are counted down to −12 eV. A shell may have gaps between its marks, so its centre is a mean and needn't be a level. Weight in a distant band can pull a mark far out, and the centre too.", "Densities of states are of both spins, and are converged to about 5%, except beside narrow peaks and in dips. Those at the Fermi level are averaged over about 0.1 eV, so beside a steep edge they take in its tail."], "caution": "Some of these results are doubtful; see the notes after them.", "values": {"filled_shells": {"Pd 4d": {"electrons_per_atom": 9.7, "centre_eV": -3.3, "lower_mark_eV": -4.3, "upper_mark_eV": -2.3}, "Cu 3d": {"electrons_per_atom": 9.9, "centre_eV": -3.11, "lower_mark_eV": -3.8, "upper_mark_eV": -2.5}}, "states_at_the_fermi_level_per_eV_per_atom": 0.33, "mean_states_per_eV_per_atom_in_ranges_from_the_fermi_level": {"−1.5 to 0 eV": 0.35, "−0.3 to 0 eV": 0.32, "0 to 0.3 eV": 0.31, "0 to 1.5 eV": 0.27}, "shares_at_the_fermi_level_percent": {"Pd 4d": 8, "Cu 3d": 6, "the rest": 86}, "states_at_the_fermi_level_per_eV_per_atom_of_its_element": {"Pd 4d": 0.15, "Cu 3d": 0.062}}, "structure": {"cell": {"a": 4.435, "c": 10.847}, "sites": [["Mg", "2c", 0, 0, 0.2491], ["Mg", "2d", "1/3", "2/3", 0.0823], ["Mg", "2d", "1/3", "2/3", 0.5835], ["Pd", "2d", "1/3", "2/3", 0.3328], ["Cu", "1a", 0, 0, 0], ["Cu", "1b", 0, 0, 0.5], ["Cu", "2d", "1/3", "2/3", 0.8338]], "relaxed_in": "r²SCAN", "starting_structure": "a calculated one from the Alexandria database"}, "ground_state": {"method": "r²SCAN", "program": "our DFT code", "energy_above_hull_meV_per_atom": 46, "magnetic_order": "none"}, "notes_on_the_results": {"notes": ["Within 1.5 eV of the Fermi level the density of states, per eV and atom and averaged over about 0.1 eV, is highest (0.40) at −1.25 eV. Within 1.5 eV of the Fermi level it is lowest (0.23) at +1.05 eV.", "The rest of the states lies in shells that aren't named, such as most elements' outer s, or in no orbital, as between the atoms. At the Fermi level it is so large that the named shells are a poor description. Most metals' empty p shells aren't projected on, so their neighbours' counts and shares take in part of that weight."]}, "run_times": {"this_property": ["Our DFT code, r²SCAN single point with density of states (12 atoms, 324 k-points, 1,734-point k-mesh for the density of states): 21 s on 16 vCPUs (AMD EPYC)."]}}